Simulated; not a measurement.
{"material": "amorphous C₅₆H₃₃B₁₁ at 2.242 g/cm³", "nominal_atomic_percent": {"B": 11.0, "C": 56.0, "H": 33.0}, "how_its_cells_were_made": "Learned potentials (NEPs) cooled 6 melts of about 127 atoms (starting temperature 4000 K) at 8.8 to 35 K/ps, at the stated density. Of several coolings of each, the amorphous one of lowest energy was annealed by the learned potential PET-MAD. The amorphous ones were 6 from NEP89. VASP, in r²SCAN+rVV10 without spin, then relaxed each glass's atoms at 0 K. Springs hindered gas molecules from forming while it was hot. The density is an input. So fast a quench leaves far more dangling bonds than a real film has, and the composition may really crystallise or unmix.", "cells": 6, "density": {"method": "It's an input.", "g_per_cm3": 2.24}, "pressure": {"method": "The static pressure at that density, in r²SCAN+rVV10 by our DFT code.", "known_error": "It was within 1.5 GPa of VASP's in 19 films. It depends on the quench, and isn't a prediction of a deposited film's stress.", "caution": "Some of these results are doubtful; see the notes after them.", "gpa": 13.1, "notes_on_the_results": {"caution": ["At this density the quenched network is strongly compressed, so the values below aren't those of a film that is free of stress."]}}, "thermal_conductivity": {"method": "Calculated by the harmonic theory of Allen and Feldman, in r²SCAN+rVV10 without spin, by our plane-wave PAW DFT code. That relaxed each cell's atoms again at its volume, to 0.003 eV/Å, and found its force constants by perturbation theory, at 500 eV and the k-point (¼, ¼, ¼). They were interpolated to 4×4×4 wavevectors. The long-ranged forces of the Born charges are left out in every cell, and the levels there are smeared by 0.05 eV. A mode's diffusivity sums its couplings to the others by the heat flux, and we gave that sum's delta function a Gaussian's standard deviation of 2.6 to 2.7 meV, which is four spacings of the lower half of the modes. The modes have Bose–Einstein statistics, and the structure is frozen at every temperature. Anharmonicity, the long free paths of sound waves, any electrons' heat and a film's interfaces are left out.", "known_error": "It failed its check, and can read far too low. For 17 films of silicon nitride, silicon and carbon at room temperature, it gave a median 0.7 of the measured value, and 0.4 to 1.0 for eight in ten. It told them apart no better than one constant does. Hydrogenated silicon came out at a third of the measured value, and a bulk diamond-like carbon at under a tenth. Three carbon films read 0.8 to 1.5 at room temperature, and 0.4 to 0.9 at 100 K.", "numerical_tests": "In tests on ten networks' cells, more k-points moved the value at 300 K by 1% or less, and the Born charges' forces by up to 3%. Twice the atoms raised silicon's by 11%. VASP's force constants, with our own sum, agreed within about 1% in one cell.", "cautions": ["Some of these results are doubtful; see the notes after them."], "at_300_k_w_per_m_k": 1.48, "its_standard_error_over_the_cells": 0.06, "by_cell_at_300_k_w_per_m_k": {"1": 1.76, "2": 1.5, "3": 1.37, "4": 1.47, "5": 1.39, "6": 1.36}, "thermal_diffusivity_at_300_k_mm2_per_s": 0.714, "by_temperature_w_per_m_k": {"100 K": 0.408, "150 K": 0.717, "200 K": 1.01, "250 K": 1.26, "300 K": 1.48, "400 K": 1.8, "500 K": 2.01, "600 K": 2.15}, "notes_on_the_results": {"cautions": ["In every cell, halving or doubling the Gaussian changes the value at 100 K by 15 to 25%.", "Cell 1: Its response to a field was very uneven, or off by over 10% by the program's estimate, so it was run again without the field.", "Cell 4: Its response to a field was very uneven, or off by over 10% by the program's estimate, so it was run again without the field."]}}, "minimum_thermal_conductivity": {"method": "Cahill and Pohl's formula, for comparison, with the speeds of sound from Voigt's averages of VASP's r²SCAN+rVV10 elastic constants. For those a learned potential proposed how the ions follow a strain.", "known_error": "For 17 films, the value at 300 K was a median 0.75 of the measured one, and 0.55 to 1.5 for eight in ten. It told them apart no better than one constant does.", "longitudinal_and_transverse_speeds_km_per_s": [12.1, 6.85], "at_300_k_w_per_m_k": 2.0, "at_high_temperature_w_per_m_k": 4.3}, "thermodynamics": {"method": "Our harmonic sums over the same r²SCAN+rVV10 modes of our DFT code, at constant volume.", "known_error": "They weren't checked against measurements. They leave out anharmonicity, expansion, the glass transition and the configurational entropy.", "heat_capacity_j_per_g_k": {"100 K": 0.151, "150 K": 0.321, "200 K": 0.515, "250 K": 0.718, "300 K": 0.921, "400 K": 1.3, "500 K": 1.6, "600 K": 1.84}, "vibrational_entropy_at_300_k_j_per_k_and_mole_of_atoms": 4.62, "zero_point_energy_mev_per_atom": 211.0}, "vibrations": {"method": "Our sums over the same harmonic r²SCAN+rVV10 modes and Allen–Feldman diffusivities of our DFT code, with the cells pooled. A participation ratio is 1 where all atoms share a mode's energy equally.", "known_error": "They weren't checked against measurements. In four cells of various glasses, VASP's wavenumbers agreed within about 5 cm⁻¹ (root mean square). So small a cell describes the lowest band poorly, and overstates a localised mode's participation ratio.", "columns": ["per cent of the modes", "their mean diffusivity in mm²/s", "per cent of the conductivity at 300 K", "their mean participation ratio at Γ"], "by_wavenumber_per_cm": {"0 to 200": [2.8, 1.629, 19.9, 0.3], "200 to 400": [9.6, 0.88, 32.5, 0.38], "400 to 600": [12.2, 0.712, 25.3, 0.41], "600 to 800": [12.5, 0.579, 14.3, 0.38], "800 to 1000": [12.0, 0.356, 5.1, 0.32], "1000 to 1200": [15.3, 0.214, 2.2, 0.3], "1200 to 1400": [15.7, 0.112, 0.7, 0.21], "1400 to 1600": [7.6, 0.037, 0.1, 0.08], "1600 to 1800": [1.3, 0.014, 0.0, 0.03], "2000 to 2200": [0.1, 0.0, 0.0, 0.01], "2200 to 2400": [0.3, 0.0, 0.0, 0.01], "2400 to 2600": [0.3, 0.0, 0.0, 0.01], "2600 to 2800": [0.2, 0.0, 0.0, 0.01], "2800 to 3000": [1.7, 0.002, 0.0, 0.01], "3000 to 3200": [6.7, 0.003, 0.0, 0.01], "3200 to 3400": [1.7, 0.001, 0.0, 0.01]}}, "run_times": ["r²SCAN+rVV10 relaxation, perturbation theory with a field and Allen–Feldman sums in our DFT code, 2 runs (127 to 128 atoms): 454 to 577 s each on 16 vCPUs (AMD EPYC).", "r²SCAN+rVV10 relaxation, perturbation theory and Allen–Feldman sums in our DFT code, 6 runs (127 to 128 atoms): 389 to 445 s each on 16 vCPUs (AMD EPYC)."]}